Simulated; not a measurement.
{"formula": "Zr3TiSe8", "space_group": "R-3m", "property": "refractive index and optical absorption", "method": {"name": "r²SCAN+rVV10 by independent particles, moved to HSE06's gap, without excitons, local fields, phonons or spin–orbit coupling", "program": "dft", "known_error": "In our tests on 54 crystals with direct gaps over 1.2 eV, it missed the refractive index measured below the gap by 3% on average, while Abbe numbers were about a quarter too high, and absorption near the edge was often only half the measured."}, "caution": "Some of these results are doubtful; see the notes after them.", "values": {"refractive_index_at_long_wavelengths": 3.43, "electronic_permittivity": 11.8, "refractive_index_at_589_nm": 5.01, "refractive_index_at_589_nm_by_polarisation": {"across c": 5.58, "along c": 3.67}, "birefringence_at_long_wavelengths": 0.825, "birefringence_at_589_nm": 1.909, "abbe_number": null, "onset_of_direct_absorption_at_1_per_μm_eV": 1.05, "onset_above_band_gap_eV": 0.46, "onset_of_direct_absorption_at_10_per_μm_eV": 1.55, "direct_absorption_at_589_nm_per_μm": 46, "efficiency_of_an_ideal_solar_cell_0.5_μm_thick_by_direct_absorption_percent": 14.6}, "structure": {"cell": {"a": 7.473, "c": 18.978}, "sites": [["Zr", "9d", 0.5, 0, 0.5], ["Ti", "3b", 0, 0, 0.5], ["Se", "6c", 0, 0, 0.2503], ["Se", "18h", 0.1606, 0.8394, 0.5813]], "relaxed_in": "r²SCAN+rVV10", "starting_structure": "a calculated one from the Alexandria database"}, "ground_state": {"method": "r²SCAN+rVV10", "program": "dft", "energy_above_hull_meV_per_atom": 25, "magnetic_order": "none"}, "notes_on_the_results": {"notes": ["Every transition is moved up by 0.36 eV, which makes the least direct gap 0.59 eV, as in HSE06. That is also its band gap.", "The transition across r²SCAN+rVV10's least direct gap, at Γ, is forbidden or nearly so: its Kane energy 2|p|²/m is under 0.01 eV. The first transition at that point whose mean Kane energy is 1 eV or more lies 0.75 eV higher.", "Direct absorption that is under 1 per μm, but can still matter in a thick piece, begins at the least direct gap of 0.59 eV.", "Some polarisation reaches 1 per μm at 0.95 eV, and at 1.63 eV all of them do, a spread of 0.68 eV. By axis, it is first reached at 0.95 eV across c and 1.63 eV along c.", "Up to 8 eV, the mean ε₂, smoothed, has peaks of 22 at 2.2 eV and 10 at 5.3 eV.", "Light of 589 nm lies above the direct gap, so the index there is the real part of a complex one, which we haven't tested and which can change fast with the wavelength. The mean index doesn't rise from 656 nm to 486, where it is 4.35 and 2.33, so it has no Abbe number.", "Sunlight (AM1.5G) offers 62.7 mA/cm² above the band gap of 0.59 eV, of which a film 500 nm thick on a mirror, with no reflection at its front, absorbs 50.0. With only the radiative loss of a perfect absorber with that gap, a film's efficiency would be 14.6%. That is as uncertain as the absorption near the edge.", "The shift exceeds the gap that it corrects, so the strength of the absorption near the edge is uncertain. Local fields would lower the index and the absorption most for light polarised perpendicular to its layers. In our tests on four layered semiconductors, that index less the one within the layers was 0.2 to 0.6 too high, so a large birefringence may be half the real one, and a small one many times too small or of the wrong sign.", "Spin–orbit coupling, which is left out, narrows the least direct gap by 0.18 eV, and may move the onsets by as much. A solar cell's efficiency could be far from this one.", "The onsets share the error of HSE06's gap. In our tests on 27 semiconductors to which it gave under 1 eV, HSE06 missed the measured gap by 0.2 eV on average.", "The remaining notes are on the crystal's structure and ground state.", "The crystal's relaxation began in space group C2/m with 12 atoms in the primitive cell, and ended within 0.03 Å of the higher symmetry of space group R-3m.", "In r²SCAN+rVV10, a gap as narrow as this crystal's is often half the real one, or less."]}, "run_times": {"this_property": ["HSE06 single point with band energies, 2 runs (12 atoms, 48 k-points): 45 s (bands at 4 k-points) and 50 s (bands at 5 k-points) on 16 vCPUs (AMD EPYC).", "HSE06 single point (12 atoms, 48 k-points): 1.8 min on 16 vCPUs (AMD EPYC).", "r²SCAN+rVV10 single point with independent-particle optics, 2 runs (12 atoms, 120 k-points): 20 s (1 k-point for the optics, 36 empty bands) and 6.8 min (76 empty bands) on 16 vCPUs (AMD EPYC).", "Together these used 2.8 vCPU-hours."]}}